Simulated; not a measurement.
{"material": "amorphous SiO₂/largely crystalline HfO₂ with an oxide layer of 50% Nb and 50% Sn", "family": "dipole layers between amorphous silica and largely crystalline hafnia", "design": {"dopant": "Sn", "codopant": "Nb", "share": 50}, "added_cations_1e14_per_cm2": {"Nb": 3.63, "Sn": 3.63}, "method": "Learned potentials made this structure. NEP89 quenched the two films, and PET-MAD relaxed them, and then, with every mass set to 25 u, melted the middle of the stack at 5000 K, held it at 3200 K for 4.5 ps, cooled it to 1400 K in 9 ps and then to 100 K, and relaxed it. r²SCAN at 500 eV (PAW, Γ point, dipole correction) then relaxed it for up to 12 steps, towards 0.12 eV/Å. Atoms tagged 0 stayed where the potentials put them, and those tagged 2 moved as one body. The undoped stacks' and crystalline oxides' values were calculated beforehand in the DFT code, with the same PAW files. A threshold shift is the vacuum step of a blank, which is the same stack with a layer of HfO₂, less this stack's.", "check_against_measurements": "This method missed its check: for six elements, differences between mean shifts were 0.32 V off, where 0.25 was allowed and predicting no change gives 0.44. That supports a large change's direction, and not its size. The other quantities are unchecked. No measured shift was compared for Nb. No measured shift was compared for Sn.", "limits": "There is no silicon channel, gate metal or fixed charge, and the layer was put at the interface by hand. The potentials have no explicit long-range electrostatics. PET-MAD's energies favour large dipoles more than r²SCAN's do, so it probably exaggerates differences between layers. The slab's free faces can set its gap. The melt's height is fixed by an assumed volume for each oxide, which the added thickness mostly repeats.", "note": "This is one small glass. Its step scatters from glass to glass by 0.6 to 1.2 V, depending on the layer, so only the mean of many is a prediction. A state's shares are as the DFT code divides it among the atoms, and another division would give other shares.", "zero_of_the_shifts": "The blank only adds HfO₂ to HfO₂, which should shift nothing, yet its vacuum step lies 0.26 ± 0.05 V from that of the stack with no layer, for an unknown cause. So the zero of these shifts is unsure by about that much, and those from the blank were mostly more negative than the measured ones. This layer's mean shift is negative from the blank and positive from the stack with no layer, so the calculation doesn't show which way it moves a threshold.", "threshold_shift_of_all_cells_V": {"mean": -0.095, "standard_error": 0.073, "cells": 119, "mean_from_the_stack_with_no_layer": 0.182}, "r2SCAN": {"vacuum_step_hafnia_less_silica_eV": -1.828, "slab_gap_eV": 3.422, "highest_filled_state_shares": {"O": 0.96, "Si": 0.0, "Hf": 0.03, "Nb": 0.01, "Sn": 0.0}, "lowest_empty_state_shares": {"O": 0.5, "Si": 0.01, "Hf": 0.06, "Nb": 0.1, "Sn": 0.32}, "threshold_shift_V": 0.83, "largest_force_left_eV_per_angstrom": 1.588, "dopants": {"Nb": {"effective_coordination_number": 4.91, "oxygen_bond_angstrom": 1.949, "share_of_its_oxygens_on_Si": 0.4, "share_of_its_oxygens_on_Hf": 0.45}, "Sn": {"effective_coordination_number": 4.43, "oxygen_bond_angstrom": 1.974, "share_of_its_oxygens_on_Si": 0.5, "share_of_its_oxygens_on_Hf": 0.19}}, "Si_O_Si_bridges": 38, "oxygens_on_one_Si": 21, "O_O_bonds": 0}, "structure_from_the_learned_potentials": {"cell_angstrom": [10.5, 10.5, 30.0], "elements": "O O Si Si Si Si O Si O O O Si O O O O O O O O Si Si Si Si O O O O O O O Si O O O O O O Si O Si O O O Si Si Si Si O O Si Si Si O O O Si O O O O O O Si Si Si O O O O O O Hf O O O Hf O Hf O O Hf Hf O Hf O O O O Hf O Hf Hf O O O O O O O O O O O O O O O O Hf O O Hf Hf O Hf O O O O Hf Hf Hf O Hf Hf Hf Hf O O O O O O Hf O O O O Hf Hf O O Hf O O O O Nb O O Nb O Nb O Sn O Sn Sn O O Sn O O O O O O Nb O", "tags": "01000011111001110101001001000010001001101101101111101111101100010011000011211122222122212221112211222121211111121222211212121221121122211211212111111111111111111111111111", "positions_angstrom": [[1.488, 1.186, 7.198], [3.762, 1.526, 10.163], [5.208, 3.607, 6.542], [2.001, 6.512, 8.763], [0.108, 1.765, 7.893], [2.524, 10.424, 6.972], [0.814, 4.344, 11.698], [9.557, 9.72, 19.467], [2.485, 2.25, 12.389], [5.731, 9.216, 13.366], [8.915, 8.328, 20.314], [10.142, 4.735, 8.193], [2.964, 9.984, 8.491], [9.505, 9.86, 10.515], [4.596, 9.591, 10.548], [3.811, 8.51, 18.827], [0.076, 7.246, 5.399], [10.296, 9.264, 16.135], [6.92, 10.474, 6.411], [6.507, 0.2, 15.967], [5.449, 0.636, 6.745], [6.545, 5.991, 6.684], [4.562, 5.002, 11.798], [3.738, 6.014, 6.407], [5.057, 3.62, 8.159], [6.689, 3.74, 10.173], [7.717, 6.801, 5.928], [5.443, 2.107, 6.066], [2.614, 6.814, 5.575], [1.752, 9.341, 6.041], [1.493, 9.847, 11.008], [5.653, 4.68, 9.222], [9.348, 0.839, 7.384], [1.266, 7.563, 7.767], [6.962, 9.827, 11.182], [9.539, 5.99, 7.372], [3.376, 6.123, 7.992], [3.23, 8.183, 12.331], [9.823, 4.56, 11.13], [9.103, 8.836, 6.514], [5.513, 9.976, 11.877], [0.339, 1.44, 9.515], [10.342, 3.314, 7.412], [10.292, 1.127, 12.181], [7.57, 2.612, 10.956], [9.23, 7.217, 6.328], [3.936, 2.004, 11.72], [5.914, 9.473, 15.024], [4.504, 5.246, 10.184], [9.359, 4.454, 9.564], [0.222, 0.39, 10.808], [4.172, 0.146, 9.37], [1.877, 8.313, 11.407], [8.896, 3.322, 11.663], [9.227, 5.903, 11.728], [0.877, 7.633, 12.523], [1.286, 8.716, 16.275], [7.96, 9.428, 8.608], [0.224, 3.038, 14.032], [7.86, 1.391, 9.896], [6.523, 4.466, 6.116], [3.907, 4.44, 5.979], [3.986, 0.092, 6.225], [8.015, 10.246, 10.039], [1.427, 7.761, 6.15], [8.323, 10.082, 7.182], [7.351, 1.804, 12.402], [2.09, 7.299, 10.161], [5.176, 6.732, 6.217], [1.083, 5.178, 8.803], [6.45, 5.825, 8.335], [5.37, 0.556, 8.364], [7.405, 1.79, 20.527], [7.065, 8.368, 15.454], [7.471, 4.289, 22.779], [2.305, 2.918, 20.661], [4.103, 10.384, 17.132], [9.256, 5.709, 20.899], [7.472, 8.07, 24.158], [0.476, 6.823, 22.576], [3.971, 4.295, 22.788], [5.722, 5.405, 23.062], [3.969, 8.073, 24.164], [8.02, 7.968, 13.036], [5.722, 0.161, 23.07], [0.471, 4.294, 22.788], [9.221, 1.524, 24.551], [5.722, 3.041, 20.689], [2.22, 1.529, 24.558], [3.971, 2.825, 24.182], [5.721, 1.526, 24.548], [2.215, 4.407, 19.245], [7.408, 7.023, 20.517], [0.462, 3.271, 19.013], [2.221, 9.221, 24.595], [2.221, 3.973, 24.601], [8.863, 0.288, 14.454], [7.455, 5.724, 18.967], [9.218, 3.969, 24.6], [0.474, 9.548, 22.778], [3.964, 1.576, 22.595], [7.489, 3.105, 18.894], [2.22, 6.778, 24.542], [9.187, 2.919, 20.78], [7.47, 1.571, 22.593], [2.196, 0.416, 20.996], [8.168, 2.792, 14.929], [5.812, 4.239, 16.926], [5.739, 5.655, 20.931], [0.568, 5.634, 16.446], [4.542, 6.8, 14.504], [3.959, 6.824, 22.578], [0.48, 1.883, 20.498], [0.473, 8.071, 24.163], [5.723, 9.217, 24.59], [2.221, 0.167, 23.076], [7.471, 9.544, 22.772], [3.226, 3.566, 14.625], [2.302, 8.119, 20.745], [3.97, 9.548, 22.778], [2.145, 9.666, 19.399], [0.471, 2.824, 24.183], [5.775, 4.434, 19.213], [9.222, 6.774, 24.53], [0.456, 6.99, 20.44], [9.221, 5.405, 23.062], [2.221, 5.411, 23.067], [4.059, 1.815, 20.492], [5.792, 0.56, 20.916], [5.724, 3.971, 24.601], [0.403, 5.737, 18.837], [4.485, 9.172, 15.64], [5.719, 6.777, 24.529], [0.473, 1.576, 22.596], [7.471, 2.822, 24.179], [4.015, 3.294, 18.749], [9.059, 0.314, 20.756], [9.22, 9.214, 24.588], [2.05, 5.629, 20.878], [9.196, 4.356, 19.244], [9.223, 0.161, 23.071], [4.029, 5.803, 19.072], [7.47, 6.818, 22.574], [3.889, 3.535, 16.454], [8.48, 9.961, 18.218], [2.012, 8.429, 14.85], [0.373, 8.616, 19.174], [1.393, 7.294, 17.026], [2.848, 7.035, 13.836], [9.876, 6.543, 15.156], [7.43, 5.5, 14.581], [8.991, 1.859, 13.498], [1.647, 5.602, 14.533], [4.083, 7.284, 20.274], [4.746, 3.385, 11.967], [7.627, 4.299, 16.046], [0.348, 0.414, 19.138], [8.43, 9.833, 16.202], [6.479, 6.954, 13.741], [4.822, 0.834, 12.422], [3.972, 1.618, 16.387], [9.657, 6.988, 13.28], [5.815, 5.883, 12.247], [3.716, 0.574, 18.982], [2.196, 4.444, 17.114], [5.751, 8.136, 20.458], [9.279, 4.588, 17.107], [3.156, 5.388, 12.526], [1.772, 3.762, 13.342], [2.171, 9.814, 17.154]]}, "structure_after_r2SCAN": {"cell_angstrom": [10.5, 10.5, 30.0], "elements": "O O Si Si Si Si O Si O O O Si O O O O O O O O Si Si Si Si O O O O O O O Si O O O O O O Si O Si O O O Si Si Si Si O O Si Si Si O O O Si O O O O O O Si Si Si O O O O O O Hf O O O Hf O Hf O O Hf Hf O Hf O O O O Hf O Hf Hf O O O O O O O O O O O O O O O O Hf O O Hf Hf O Hf O O O O Hf Hf Hf O Hf Hf Hf Hf O O O O O O Hf O O O O Hf Hf O O Hf O O O O Nb O O Nb O Nb O Sn O Sn Sn O O Sn O O O O O O Nb O", "tags": "01000011111001110101001001000010001001101101101111101111101100010011000011211122222122212221112211222121211111121222211212121221121122211211212111111111111111111111111111", "positions_angstrom": [[1.488, 1.186, 7.198], [3.801, 1.562, 10.107], [5.208, 3.607, 6.542], [2.001, 6.512, 8.763], [0.108, 1.765, 7.893], [2.524, 10.424, 6.972], [0.592, 4.509, 11.647], [8.656, 9.578, 19.184], [2.397, 2.357, 12.156], [5.451, 9.178, 13.242], [7.506, 8.423, 19.707], [10.142, 4.735, 8.193], [2.964, 9.984, 8.491], [9.427, 9.931, 10.595], [4.498, 9.57, 10.539], [2.753, 8.121, 18.503], [0.076, 7.246, 5.399], [9.464, 8.508, 15.426], [6.92, 10.474, 6.411], [6.487, 0.426, 15.203], [5.449, 0.636, 6.745], [6.545, 5.991, 6.684], [4.496, 5.068, 11.777], [3.738, 6.014, 6.407], [5.057, 3.62, 8.159], [6.638, 3.751, 10.187], [7.717, 6.801, 5.928], [5.443, 2.107, 6.066], [2.614, 6.814, 5.575], [1.752, 9.341, 6.041], [1.41, 9.908, 10.983], [5.653, 4.68, 9.222], [9.348, 0.839, 7.384], [1.266, 7.563, 7.767], [6.869, 9.873, 11.131], [9.539, 5.99, 7.372], [3.376, 6.123, 7.992], [3.01, 8.251, 12.374], [9.632, 4.694, 11.008], [9.103, 8.836, 6.514], [5.418, 10.007, 11.822], [0.304, 1.478, 9.507], [10.342, 3.314, 7.412], [10.282, 1.316, 12.137], [7.541, 2.636, 10.947], [9.23, 7.217, 6.328], [3.91, 2.08, 11.649], [5.568, 9.642, 14.852], [4.479, 5.256, 10.158], [9.281, 4.321, 9.469], [0.158, 0.475, 10.808], [4.172, 0.146, 9.37], [1.728, 8.364, 11.368], [8.72, 3.538, 11.725], [9.066, 6.188, 11.206], [0.661, 7.73, 12.463], [0.418, 8.153, 16.081], [7.96, 9.428, 8.608], [0.084, 3.238, 14.146], [7.848, 1.44, 9.863], [6.523, 4.466, 6.116], [3.907, 4.44, 5.979], [3.986, 0.092, 6.225], [7.963, 10.289, 10.02], [1.427, 7.761, 6.15], [8.323, 10.082, 7.182], [7.372, 1.783, 12.351], [2.019, 7.321, 10.164], [5.176, 6.732, 6.217], [1.083, 5.178, 8.803], [6.45, 5.825, 8.335], [5.37, 0.556, 8.364], [6.606, 1.621, 20.339], [6.519, 8.429, 15.448], [6.668, 4.124, 22.582], [1.497, 2.704, 20.445], [2.843, 9.894, 16.88], [8.426, 5.668, 20.699], [6.668, 7.904, 23.96], [-0.327, 6.658, 22.379], [3.168, 4.129, 22.591], [4.918, 5.24, 22.865], [3.166, 7.907, 23.966], [7.75, 7.982, 13.153], [4.918, -0.004, 22.873], [-0.332, 4.128, 22.591], [8.418, 1.358, 24.353], [4.917, 2.819, 20.498], [1.417, 1.363, 24.36], [3.168, 2.659, 23.984], [4.918, 1.36, 24.351], [1.402, 4.117, 18.992], [6.524, 6.858, 20.266], [-0.368, 2.95, 18.755], [1.418, 9.056, 24.397], [1.418, 3.808, 24.404], [9.124, 0.521, 14.526], [6.635, 5.46, 18.784], [8.414, 3.804, 24.402], [-0.329, 9.382, 22.581], [3.16, 1.41, 22.398], [6.758, 2.864, 18.708], [1.416, 6.613, 24.344], [8.403, 2.8, 20.636], [6.666, 1.406, 22.396], [1.439, 0.238, 20.809], [7.968, 2.859, 14.804], [5.074, 3.756, 16.831], [4.863, 5.454, 20.714], [-0.147, 5.006, 15.784], [4.219, 6.933, 14.546], [3.156, 6.658, 22.38], [-0.339, 1.685, 20.288], [-0.33, 7.906, 23.965], [4.92, 9.052, 24.392], [1.418, 0.002, 22.878], [6.668, 9.378, 22.574], [2.989, 3.461, 14.455], [1.514, 7.913, 20.646], [3.166, 9.383, 22.581], [1.237, 9.389, 19.318], [-0.332, 2.659, 23.985], [4.973, 4.174, 19.022], [8.419, 6.608, 24.333], [-0.19, 6.654, 20.327], [8.418, 5.239, 22.865], [1.418, 5.246, 22.869], [3.242, 1.501, 20.231], [4.991, 0.355, 20.7], [4.921, 3.805, 24.403], [-0.28, 5.37, 18.877], [4.148, 9.479, 15.483], [4.916, 6.611, 24.331], [-0.33, 1.41, 22.398], [6.668, 2.657, 23.981], [3.242, 2.93, 18.57], [8.269, 0.179, 20.525], [8.417, 9.049, 24.39], [1.475, 5.442, 20.688], [8.445, 4.189, 19.082], [8.419, -0.004, 22.874], [3.234, 5.473, 18.772], [6.666, 6.652, 22.377], [3.144, 3.086, 16.365], [7.984, 10.022, 17.718], [1.685, 8.186, 14.999], [-0.6, 8.336, 19.256], [0.311, 6.678, 16.734], [2.61, 6.998, 13.768], [9.293, 5.791, 14.392], [6.435, 5.348, 14.824], [8.978, 2.028, 13.478], [1.398, 5.527, 14.331], [3.205, 6.933, 20.041], [4.711, 3.451, 11.976], [6.901, 3.975, 16.033], [-0.418, 0.159, 18.997], [8.107, 9.851, 15.773], [6.198, 7.0, 13.893], [4.768, 0.897, 12.373], [2.746, 1.196, 16.209], [9.365, 7.046, 12.934], [5.642, 6.065, 12.244], [2.864, 0.188, 18.732], [1.446, 4.012, 16.876], [4.757, 7.893, 20.21], [8.608, 4.436, 16.951], [3.036, 5.4, 12.448], [1.631, 3.804, 13.166], [0.924, 9.356, 17.102]]}, "run_times": ["melt and quench of 2 cells with the learned potential PET-MAD, 64 runs (170 atoms): 2,131 to 8,545 s each on 4 vCPUs (AMD EPYC, Intel Xeon).", "r²SCAN relaxation, 128 runs (170 atoms): 104 to 881 s each on 16 vCPUs (AMD EPYC, Intel Xeon).", "HSE06 single point, 3 runs (170 atoms): 659 to 1,040 s each on 16 vCPUs (AMD EPYC, Intel Xeon)."]}